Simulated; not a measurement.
{"formula": "CdSiAs2", "space_group": "I-42d", "property": "the electronic and static permittivities, Born charges and optical vibrations at Γ", "method": {"name": "the dielectric response, starting from the crystal as relaxed in PBEsol", "program": "our DFT code", "run_in": "PBEsol", "as_run": ["Our DFT code calculated the response to a field and the vibrations at Γ by perturbation theory in PBEsol, for the relaxed crystal. The k-mesh may be coarse for the vibrations. It wasn't refined further, since a small error in their forces would change the static permittivity by under 4%."], "by_quantity": ["birefringence: PBEsol, of the electrons alone, at long wavelengths; in size", "refractive index: PBEsol, of the electrons alone, at long wavelengths"], "in_general": "Perturbation theory gives the electronic permittivity and, except in most magnets, the Born charges. Where it can't take the ground state's functional, another stands in. Harmonic vibrations give the ions' part. Against measurements, r²SCAN's electronic permittivity was typically 5% off (HSE06's 2%), at worst 31% high or 66% low, and the top frequency 3%. Across 120 crystals, r²SCAN's static permittivity was typically 4% off below 20, and 21% above. Our DFT code gives the electrons' response and force constants. A repeat uses VASP. Our own scripts take slopes where runs give only forces or Berry phases, impose symmetry and sum rules, find the modes, and apply Gonze and Lee's formulas.", "caveats": ["In our tests r²SCAN's ε∞ was 7% above measurement in GaAs, but 29% in Cu₂O, whose band edge has d states."]}, "caution": "Some of these results are doubtful; see the notes after them.", "structure": {"cell": {"a": 5.874, "c": 10.968}, "sites": [["Cd", "4a", 0, 0, 0], ["Si", "4b", 0, 0, 0.5], ["As", "8d", 0.2872, 0.25, 0.125]], "relaxed_in": "PBEsol", "starting_structure": "a calculated one from the Materials Project"}, "values": {"electronic_permittivity": 13.81, "static_permittivity": 16.1, "refractive_index": 3.716, "birefringence": 0.027, "lowest_optical_vibration_at_Γ_in_cm⁻¹": 45, "highest_vibration_at_Γ_without_the_longitudinal_shift_in_cm⁻¹": 380, "highest_vibration_at_Γ_with_the_longitudinal_shift_in_cm⁻¹": 391}, "notes_on_the_results": {"notes": ["Our DFT code calculated the response to a field and the vibrations at Γ by perturbation theory in PBEsol, for the relaxed crystal. The k-mesh may be coarse for the vibrations. It wasn't refined further, since a small error in their forces would change the static permittivity by under 4%.", "Electronic permittivity ε∞, with the ions held: 13.74 in the plane of a and b and 13.94 along c, with a mean of 13.81. Well below the gap and above the vibrations, the mean gives a refractive index of 3.716, and the birefringence is 0.027, with the higher index for a field along c. In PBEsol, whose gaps are usually too narrow, the least direct gap is only 0.60 eV, so the index and the figures that follow from it may be too large. In our tests r²SCAN's ε∞ was 7% above measurement in GaAs, but 29% in Cu₂O, whose band edge has d states.", "Born charges in e, as means over directions: Cd +2.09 (principal values +1.75, +2.26 and +2.26), Si +1.97, As −2.03 (principal values −2.25, −2.06 and −1.78).", "Static permittivity, with the ions free and the cell held: 16.2 in the plane of a and b and 15.9 along c, with a mean of 16.1. Of the 2.30 that the ions add to the mean, 0.53 comes from the vibration at 380 cm⁻¹ (kinetic energy 80% Si and 20% As), 0.44 from that at 175 cm⁻¹ (52% As and 38% Cd) and 0.36 from that at 109 cm⁻¹ (56% As, 27% Cd and 18% Si). The lowest vibration that adds 0.1 or more is at 45 cm⁻¹ (62% Cd and 35% As), and adds 0.10. The polar vibrations' mean frequency, weighted by what each adds and taken over inverse squares, is 132 cm⁻¹.", "Optical vibrations at Γ, without the longitudinal shift, in cm⁻¹: 45* (×2), 74, 78*, 109* (×2), 175* (×2), 181, 192, 195* (×2), 199*, 208, 215, 363* (×2), 364*, 376, 380* (×2). Those marked * are infrared-active. The lowest one's kinetic energy is 62% Cd and 35% As, and the highest one's 80% Si and 20% As. With the field that a long polar wave brings, the highest frequency in any direction is 391 cm⁻¹."], "on_the_method": {"caveats": ["In PBEsol, whose gaps are usually too narrow, the least direct gap is only 0.60 eV, so the index and the figures that follow from it may be too large."]}}, "run_times": {"this_calculation": ["Our DFT code, PBEsol DFPT Γ-point phonons, permittivity and Born charges with their ground state (8 atoms, 200 k-points, further k-points of its own for the field's response): 3.4 min on 16 vCPUs (Intel Xeon)."]}}